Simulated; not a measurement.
{"formula": "Sc3GaN", "space_group": "Cmcm", "property": "relaxed structure and formation energy", "method": {"name": "r²SCAN", "program": "dft", "known_error": "On compounds other than oxides and halides in our tests, it missed measured formation enthalpies by 0.06 eV per atom and volumes by 1.6% on average. Its competing phases and elements may have used any of our builds. Put on one zero, their energies agreed within 0.13 meV per atom in nine of ten, but about one magnetic run in fifty ended in another state."}, "notes": ["A learned potential took the relaxation's first steps, and DFT finished it. No distortion of lower symmetry was looked for, except any that an order of spins or orbitals brings, so the crystal may be unstable against one.", "The hull is built from a list of measured and predicted phases of these elements, in the same method. Most of those were relaxed by a learned potential and then loosely by DFT, which in a few left the potential's cell as it was.", "In our tests the cohesive energies of 22 transition metals missed by 0.4 eV per atom on average, and a compound carries its elements' errors in proportion.", "The states at the Fermi level are averaged over about 0.1 eV.", "A label such as Sc1 counts that element's sites, in the structure's order.", "The formation energy is relative to hcp Sc (ferromagnetic in r²SCAN, unlike the real metal; the moments lower that metal by about 40 meV per Sc atom), α-Ga and N₂ molecules."], "caution": "Some of these results are doubtful; see the notes after them.", "structure": {"cell": {"a": 3.313, "b": 11.6, "c": 8.815}, "sites": [["Sc", "4c", 0, 0.0427, 0.25], ["Sc", "8f", 0, 0.3752, 0.0438], ["Ga", "4c", 0, 0.7449, 0.25], ["N", "4a", 0, 0, 0]], "relaxed_in": "r²SCAN", "before_relaxation": {"source": "a calculated one from the Alexandria database", "space_group": "Cmcm", "cell": {"a": 3.336, "b": 11.592, "c": 8.875}, "sites": [["Sc", "4c", 0, 0.0421, 0.25], ["Sc", "8f", 0, 0.375, 0.0425], ["Ga", "4c", 0, 0.7467, 0.25], ["N", "4a", 0, 0, 0]]}}, "values": {"formation_energy_eV_per_atom": -1.201, "energy_above_hull_meV_per_atom": 87, "cohesive_energy_eV_per_atom": 5.14, "band_gap_eV": 0.0, "states_at_fermi_level_per_eV_per_atom": 0.42, "unenhanced_sommerfeld_coefficient_mJ_per_K2_per_mol_of_atoms": 1.0, "density_g_per_cm3": 4.29, "volume_Å3_per_atom": 16.94, "magnetic_order": "antiferromagnetic", "kind_of_order_is_decided_in_this_method": true, "net_moment_μB_per_formula_unit": 0.0, "dimensions_of_bonding": 3, "is_polar": false, "nearest_neighbours_Å": {"Sc–N": 2.23, "Sc–Ga": 2.87}, "neighbours": {"Sc1": "2 N at 2.26 Å (155° apart), 3 Ga (2 at 2.87 and 1 at 3.45 Å) and 10 Sc (4 at 3.13, 4 at 3.22 and 2 at 3.31 Å)", "Sc2": "2 N at 2.23 Å (96° apart), 3 Ga (2 at 2.89 and 1 at 2.94 Å) and 10 Sc at 3.00 to 3.64 Å", "Ga": "9 Sc (8 at 2.87 to 2.94 and 1 at 3.45 Å) and 2 Ga at 3.31 Å", "N": "6 Sc (4 at 2.23 and 2 at 2.26 Å) [NSc₆ octahedron, angles 84 to 96°]"}, "lowest_mixture_of_other_formulas": [{"formula": "Sc6N5", "space_group": "C2/m", "share_of_atoms": 0.44, "formation_energy_eV_per_atom": -2.002, "structure_is_from": "Alexandria"}, {"formula": "Sc2Ga", "space_group": "P6_3/mmc", "share_of_atoms": 0.36, "formation_energy_eV_per_atom": -0.543, "structure_is_by_analogy": true}, {"formula": "Sc3Ga2", "space_group": "I4/mcm", "share_of_atoms": 0.2, "formation_energy_eV_per_atom": -0.643, "structure_is_from": "the Materials Project"}], "energy_above_that_mixture_meV_per_atom": 4}, "notes_on_the_results": {"notes": ["The crystal lies 87 meV per atom above another structure of this formula, one built by analogy with a form of Sc₃InN, in space group Pm-3m. That structure has a formation energy of −1.288 eV per atom and 16.7 Å³ per atom, and is listed with 5 atoms in its primitive cell. On its own mesh of k-points, that structure's gap is zero in r²SCAN.", "Only some starts reach its moments, and DFT often gives such a metal moments that the real one lacks, so this one's may not be real."]}, "run_times": {"relaxation_and_ground_state": ["The learned potential PET-MAD, first guess at the structure, which DFT may not use (10 atoms): 18 s on 4 vCPUs (AMD EPYC).", "r²SCAN single point, 8 runs (10 atoms): from 9 s (180 k-points, light settings) to 36 s (180 k-points, spin-polarised, light settings) on 4 vCPUs (AMD EPYC), summing to 2.7 min.", "r²SCAN single point, 5 runs (20 atoms, spin-polarised): from 17 s (96 k-points, light settings) to 27 s (240 k-points) on 16 vCPUs (AMD EPYC), summing to 1.7 min.", "r²SCAN relaxation, 3 runs: from 11 s (10 atoms, 288 k-points, 5 steps) to 28 s (20 atoms, 144 k-points, spin-polarised, 5 steps) on 16 vCPUs (AMD EPYC), summing to 55 s.", "r²SCAN single point with band energies (20 atoms, 240 k-points, bands at 156 k-points, spin-polarised): 50 s on 16 vCPUs (Intel Xeon).", "Together these used 68 vCPU-minutes."]}}